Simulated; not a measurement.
{"formula": "BaAgIn2Ge", "space_group": "I4mm", "property": "electric field gradients and quadrupole couplings", "method": {"name": "r²SCAN", "program": "dft", "known_error": "In our tests on 74 crystals, 83 quadrupole couplings of various elements lay typically 10% from the measured ones, and within 25% four times in five, though small ones can be far off."}, "notes": ["The gradients are for atoms at rest. Vzz is the tensor's principal value of largest size. A coupling is the size of eQVzz/h, for the isotope's tabulated quadrupole moment Q (Stone, IAEA, INDC(NDS)-0833, 2021).", "Spin–orbit coupling is left out, which can move the gradients at and beside In. In our tests it moved some heavy elements' by next to nothing, and Bi's in Bi₂Se₃ by over half."], "caution": "Some of these results are doubtful; see the notes after them.", "values": {"sites": {"Ba": {"Vzz_1e21_V_per_m2": 4.91, "asymmetry": 0.0, "isotope": "137Ba", "quadrupole_coupling_size_MHz": 28.0, "highest_NQR_line_MHz": 14.0}, "Ag": {"Vzz_1e21_V_per_m2": -5.01, "asymmetry": 0.0}, "In": {"Vzz_1e21_V_per_m2": -8.91, "asymmetry": 0.67, "Vzz_axis": "along c", "isotope": "115In", "quadrupole_coupling_size_MHz": 166, "highest_NQR_line_MHz": 26.7}, "Ge": {"Vzz_1e21_V_per_m2": -2.17, "asymmetry": 0.0, "isotope": "73Ge", "quadrupole_coupling_size_MHz": 10.3, "highest_NQR_line_MHz": 1.71}}}, "structure": {"cell": {"a": 4.671, "c": 12.051}, "sites": [["Ba", "2a", 0, 0, 0], ["Ag", "2a", 0, 0, 0.3832], ["In", "4b", 0, 0.5, 0.2481], ["Ge", "2a", 0, 0, 0.6023]], "relaxed_in": "r²SCAN", "starting_structure": "a guess, made by putting other elements into another crystal's structure, and relaxing or resizing it with learned potentials"}, "ground_state": {"method": "r²SCAN", "program": "dft", "energy_above_hull_meV_per_atom": 0, "magnetic_order": "none"}, "notes_on_the_results": {"notes": ["By Löwdin's projections, In's p orbital along the axis of Vzz holds 0.77 electrons, and the two across it 0.62 each on average. These counts move charge from anions to cations, so they compare only between sites with like neighbours, and to about 0.03 electron. In our tests an imbalance of under 0.2 electron followed the gradient poorly.", "At Ba, Ag and Ge, a coarser mesh of k-points may change the gradient by up to a quarter, or by 0.04 × 10²¹ V/m² where it is small."]}, "run_times": {"this_property": ["r²SCAN single point with electric field gradients, 2 runs (5 atoms): 21 s (1,600 k-points) and 36 s (3,087 k-points) on 4 vCPUs (AMD EPYC).", "r²SCAN single point (5 atoms, 800 k-points): 23 s on 4 vCPUs (AMD EPYC).", "Together these used 5.3 vCPU-minutes."]}}